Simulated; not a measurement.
{"formula": "Nb2WFe5B2", "space_group": "P4/mbm", "property": "electric field gradients and quadrupole couplings", "method": {"name": "r²SCAN", "program": "dft", "known_error": "In our tests on 74 crystals, none a known magnet or with a U, 83 quadrupole couplings lay typically 10% from the measured ones, but small ones can be far off, and in four salts with nearly degenerate d orbitals Fe's Mössbauer splittings were mostly 1.6 to 3 times too large."}, "notes": ["The gradients are for atoms at rest. Vzz is the tensor's principal value of largest size. A coupling is the size of eQVzz/h, for the isotope's tabulated quadrupole moment Q (Stone, IAEA, INDC(NDS)-0833, 2021). A site's number counts its element's sites in the structure's order.", "Spin–orbit coupling is left out, which can move the gradients at and beside W. In our tests it moved some heavy elements' by next to nothing, and Bi's in Bi₂Se₃ by over half.", "We haven't compared a gradient at W with measurement, so the known error doesn't cover it.", "The remaining notes are on the crystal's structure and ground state.", "r²SCAN puts the magnetic metals Cr, Fe and Co too low in energy beside many of their compounds, so one that has been made can seem unstable, most of all where that element is among its competing phases.", "r²SCAN can give a metal moments that are too large, or that the real one lacks, and can choose the wrong order."], "caution": "Some of these results are doubtful; see the notes after them.", "structure": {"cell": {"a": 8.677, "c": 3.019}, "sites": [["Nb", "4g", 0.1755, 0.6755, 0], ["W", "2a", 0, 0, 0], ["Fe", "2c", 0, 0.5, 0.5], ["Fe", "8j", 0.0683, 0.2197, 0.5], ["B", "4g", 0.3816, 0.8816, 0]], "relaxed_in": "r²SCAN", "starting_structure": "a calculated one from the Alexandria database"}, "values": {"sites": {"Nb": {"Vzz_1e21_V_per_m2": 3.05, "asymmetry": 0.41, "isotope": "93Nb", "quadrupole_coupling_size_MHz": 23.6, "highest_NQR_line_MHz": 3.87}, "W": {"Vzz_1e21_V_per_m2": -13.4, "asymmetry": 0.2}, "Fe1": {"Vzz_1e21_V_per_m2": 3.01, "asymmetry": 0.56}, "Fe2": {"Vzz_1e21_V_per_m2": -2.06, "asymmetry": 0.66}, "B": {"Vzz_1e21_V_per_m2": -0.27, "asymmetry": 0.34, "Vzz_axis": "along c", "isotope": "11B", "quadrupole_coupling_size_MHz": 0.264, "highest_NQR_line_MHz": 0.134}}}, "ground_state": {"method": "r²SCAN", "program": "dft", "energy_above_hull_meV_per_atom": 186, "magnetic_order": "antiferromagnetic", "kind_of_order_is_decided_in_this_method": false}, "notes_on_the_results": {"notes": ["By Löwdin's projections, B's p orbital along the axis of Vzz holds 0.95 electrons, and the two across it 0.96 each on average. These counts move charge from anions to cations, so they compare only between sites with like neighbours, and to about 0.03 electron. In our tests an imbalance of under 0.2 electron followed the gradient poorly.", "At Nb, W, Fe1 and Fe2, a coarser mesh of k-points may change the gradient by up to a quarter, or by 0.04 × 10²¹ V/m² where it is small.", "The gradients are those of the magnetic state, whose order, uneven filling of the orbitals or slight distortion can give a site a gradient or an asymmetry that the structure's symmetry forbids. Where it makes a site's atoms differ, the largest is given. Vzz runs from +2.94 to +3.05 at Nb, from −13.4 to −12.8 at W, from +2.54 to +3.01 at Fe1 and from −2.06 to −1.45 at Fe2. An NQR line leaves out the hyperfine field of that order, which would split it.", "The remaining notes are on the crystal's structure and ground state.", "The magnetic order is undecided, since the lowest states are too close to rank with confidence.", "In its magnetic order, a distortion strains the crystal by up to 0.3% and shifts atoms by up to 0.01 Å, which is averaged out in the structure that is given."]}, "run_times": {"this_property": ["r²SCAN single point with electric field gradients, 2 runs (40 atoms, spin-polarised): 4.7 min (112 k-points) and 4.9 min (216 k-points) on 16 vCPUs.", "r²SCAN single point (40 atoms, 192 k-points, spin-polarised): 12 min on 16 vCPUs (Intel Xeon).", "Together these used 5.7 vCPU-hours."]}}